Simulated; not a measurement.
{"series": "added X (3.1 per nm², or 1/2 for each (1×1) cell of the unreconstructed face), on bare Ge(100), with buckled dimers (p(2×2))", "what_changes": "the halogen X", "about": "These values are gathered from the members' own records, and the series may have further members that aren't given here. A pair of members is compared in the methods that have both. The methods disagree on it if two put it in opposite orders, each by more than any stated margin, and it's otherwise too close to tell if one is within that margin. Signs are counted likewise. A percentage is null where the mean size is within the margin. Agreement between methods doesn't show that they're right.", "quantities": [{"quantity": "the mean energy of 1/2 X₂(g) → X(surface), in eV", "methods_and_checks": ["r²SCAN+rVV10, on the lowest structures that a search on learned potentials and DFT's relaxations found. A mean or a change counts from the starting surface. RPBE, rev-vdW-DF2 and HSE06 are single points on the r²SCAN+rVV10 structures and lattice, and of those only rev-vdW-DF2 has dispersion. The cell keeps the untreated lattice, so a modified layer can be strained. Energies have no zero-point, thermal or spin–orbit terms, and none is a barrier. Against measurements, r²SCAN+rVV10 overbound atoms on metals by a mean 12% of their bonds (28% for halogens), where RPBE erred by 5%, and its shifts of levels were off by 38%. Both missed our marks. No binding energy was checked on a semiconductor."], "members": [{"member": "F", "note": "The added atoms lie on the surface, and break none of its back bonds.", "r²SCAN+rVV10": -3.79, "RPBE": -3.36, "rev-vdW-DF2": -3.51, "HSE06": -3.69}, {"member": "Cl", "note": "The added atoms lie on the surface, and break none of its back bonds.", "r²SCAN+rVV10": -2.26, "RPBE": -1.8, "rev-vdW-DF2": -2.0, "HSE06": -2.08}, {"member": "Br", "note": "The added atoms lie on the surface, and break none of its back bonds.", "r²SCAN+rVV10": -2.01, "RPBE": -1.52, "rev-vdW-DF2": -1.76, "HSE06": -1.82}, {"member": "I", "note": "The added atoms lie on the surface, and break none of its back bonds.", "r²SCAN+rVV10": -1.68, "RPBE": -1.16, "rev-vdW-DF2": -1.47, "HSE06": -1.46}], "agreement": {"margin": 0.03, "all methods": {"on_each_member's_sign": {"agree": 4, "disagree": 0}, "on_each_pair's_order": {"agree": 6, "disagree": 0}}, "RPBE against r²SCAN+rVV10": {"on_each_member's_sign": {"agree": 4, "disagree": 0}, "on_each_pair's_order": {"agree": 6, "disagree": 0}, "mean_difference": 0.475, "mean_absolute_difference_as_percent_of_the_mean_size": 19.5, "mean_absolute_difference_in_changes_between_members_as_percent_of_their_mean_size": 4.6}, "rev-vdW-DF2 against r²SCAN+rVV10": {"on_each_member's_sign": {"agree": 4, "disagree": 0}, "on_each_pair's_order": {"agree": 6, "disagree": 0}, "mean_difference": 0.25, "mean_absolute_difference_as_percent_of_the_mean_size": 10.3, "mean_absolute_difference_in_changes_between_members_as_percent_of_their_mean_size": 3.3}, "HSE06 against r²SCAN+rVV10": {"on_each_member's_sign": {"agree": 4, "disagree": 0}, "on_each_pair's_order": {"agree": 6, "disagree": 0}, "mean_difference": 0.172, "mean_absolute_difference_as_percent_of_the_mean_size": 7.1, "mean_absolute_difference_in_changes_between_members_as_percent_of_their_mean_size": 5.6}}}, {"quantity": "the rise of the vacuum level over the slab's inside, in eV", "methods_and_checks": ["r²SCAN+rVV10, on the lowest structures that a search on learned potentials and DFT's relaxations found. A mean or a change counts from the starting surface. RPBE, rev-vdW-DF2 and HSE06 are single points on the r²SCAN+rVV10 structures and lattice, and of those only rev-vdW-DF2 has dispersion. The cell keeps the untreated lattice, so a modified layer can be strained. Energies have no zero-point, thermal or spin–orbit terms, and none is a barrier. Against measurements, r²SCAN+rVV10 overbound atoms on metals by a mean 12% of their bonds (28% for halogens), where RPBE erred by 5%, and its shifts of levels were off by 38%. Both missed our marks. No binding energy was checked on a semiconductor."], "members": [{"member": "F", "r²SCAN+rVV10": 1.12, "RPBE": 1.11, "rev-vdW-DF2": 1.14, "HSE06": 1.21}, {"member": "Cl", "r²SCAN+rVV10": 0.88, "RPBE": 0.91, "rev-vdW-DF2": 0.9, "HSE06": 0.96}, {"member": "Br", "r²SCAN+rVV10": 0.74, "RPBE": 0.75, "rev-vdW-DF2": 0.75, "HSE06": 0.81}, {"member": "I", "r²SCAN+rVV10": 0.52, "RPBE": 0.56, "rev-vdW-DF2": 0.55, "HSE06": 0.6}], "agreement": {"margin": 0.03, "all methods": {"on_each_member's_sign": {"agree": 4, "disagree": 0}, "on_each_pair's_order": {"agree": 6, "disagree": 0}}, "RPBE against r²SCAN+rVV10": {"on_each_member's_sign": {"agree": 4, "disagree": 0}, "on_each_pair's_order": {"agree": 6, "disagree": 0}, "mean_difference": 0.0175, "mean_absolute_difference_as_percent_of_the_mean_size": 2.8, "mean_absolute_difference_in_changes_between_members_as_percent_of_their_mean_size": 8.8}, "rev-vdW-DF2 against r²SCAN+rVV10": {"on_each_member's_sign": {"agree": 4, "disagree": 0}, "on_each_pair's_order": {"agree": 6, "disagree": 0}, "mean_difference": 0.02, "mean_absolute_difference_as_percent_of_the_mean_size": 2.5, "mean_absolute_difference_in_changes_between_members_as_percent_of_their_mean_size": 3.1}, "HSE06 against r²SCAN+rVV10": {"on_each_member's_sign": {"agree": 4, "disagree": 0}, "on_each_pair's_order": {"agree": 6, "disagree": 0}, "mean_difference": 0.08, "mean_absolute_difference_as_percent_of_the_mean_size": 9.8, "mean_absolute_difference_in_changes_between_members_as_percent_of_their_mean_size": 3.1}}}, {"quantity": "the energy to take off GeX(g), in eV", "methods_and_checks": ["r²SCAN+rVV10. Each value is one local removal from the lowest structure that a search found, with ligands from within 5 Å. What stays behind was only relaxed, so a value is an upper bound, and can jump by several eV between members with the atom that was within reach and how well its hole heals. All the methods share those structures, so their agreement doesn't make such a jump a trend in etching. None has been checked against a measurement. RPBE, rev-vdW-DF2 and HSE06 are single points on the r²SCAN+rVV10 structures and lattice, and of those only rev-vdW-DF2 has dispersion. The cell keeps the untreated lattice, so a modified layer can be strained. Energies have no zero-point, thermal or spin–orbit terms, and none is a barrier."], "members": [{"member": "F", "note": "Bonds cut: 3 Ge–Ge. It had 1 of its 1 ligand already. With the rest in its lowest known form it would be 4.22 eV in r²SCAN+rVV10, by a run with a doubt.", "r²SCAN+rVV10": 4.47, "RPBE": 3.3, "rev-vdW-DF2": 3.69, "HSE06": 4.37}, {"member": "Cl", "note": "Bonds cut: 3 Ge–Ge. It had 1 of its 1 ligand already.", "r²SCAN+rVV10": 4.58, "RPBE": 3.27, "rev-vdW-DF2": 3.74, "HSE06": 4.41}, {"member": "Br", "note": "Bonds cut: 3 Ge–Ge. It had 1 of its 1 ligand already.", "r²SCAN+rVV10": 4.47, "RPBE": 3.15, "rev-vdW-DF2": 3.67, "HSE06": 4.28}, {"member": "I", "note": "Bonds cut: 3 Ge–Ge. It had 1 of its 1 ligand already.", "r²SCAN+rVV10": 4.37, "RPBE": 3.05, "rev-vdW-DF2": 3.65, "HSE06": 4.13}], "agreement": {"margin": 0.03, "all methods": {"on_each_member's_sign": {"agree": 4, "disagree": 0}, "on_each_pair's_order": {"agree": 3, "disagree": 0, "too_close_to_tell": 3}}, "RPBE against r²SCAN+rVV10": {"on_each_member's_sign": {"agree": 4, "disagree": 0}, "on_each_pair's_order": {"agree": 4, "disagree": 0, "too_close_to_tell": 2}, "mean_difference": -1.28, "mean_absolute_difference_as_percent_of_the_mean_size": 28.6, "mean_absolute_difference_in_changes_between_members_as_percent_of_their_mean_size": 73.0}, "rev-vdW-DF2 against r²SCAN+rVV10": {"on_each_member's_sign": {"agree": 4, "disagree": 0}, "on_each_pair's_order": {"agree": 4, "disagree": 0, "too_close_to_tell": 2}, "mean_difference": -0.785, "mean_absolute_difference_as_percent_of_the_mean_size": 17.6, "mean_absolute_difference_in_changes_between_members_as_percent_of_their_mean_size": 60.3}, "HSE06 against r²SCAN+rVV10": {"on_each_member's_sign": {"agree": 4, "disagree": 0}, "on_each_pair's_order": {"agree": 5, "disagree": 0, "too_close_to_tell": 1}, "mean_difference": -0.175, "mean_absolute_difference_as_percent_of_the_mean_size": 3.9, "mean_absolute_difference_in_changes_between_members_as_percent_of_their_mean_size": 69.8}}}, {"quantity": "the energy to take off GeX₂(g), in eV", "methods_and_checks": ["r²SCAN+rVV10. Each value is one local removal from the lowest structure that a search found, with ligands from within 5 Å. What stays behind was only relaxed, so a value is an upper bound, and can jump by several eV between members with the atom that was within reach and how well its hole heals. All the methods share those structures, so their agreement doesn't make such a jump a trend in etching. None has been checked against a measurement. RPBE, rev-vdW-DF2 and HSE06 are single points on the r²SCAN+rVV10 structures and lattice, and of those only rev-vdW-DF2 has dispersion. The cell keeps the untreated lattice, so a modified layer can be strained. Energies have no zero-point, thermal or spin–orbit terms, and none is a barrier."], "members": [{"member": "F", "note": "Bonds cut: 3 Ge–Ge and 1 Ge–F. It had 1 of its 2 ligands, and took 1 from other atoms.", "r²SCAN+rVV10": 3.07, "RPBE": 1.72, "rev-vdW-DF2": 2.16, "HSE06": 2.77}, {"member": "Cl", "note": "Bonds cut: 3 Ge–Ge and 1 Ge–Cl. It had 1 of its 2 ligands, and took 1 from other atoms.", "r²SCAN+rVV10": 3.68, "RPBE": 2.06, "rev-vdW-DF2": 2.76, "HSE06": 3.24}, {"member": "Br", "note": "Bonds cut: 3 Ge–Ge and 1 Ge–Br. It had 1 of its 2 ligands, and took 1 from other atoms.", "r²SCAN+rVV10": 3.84, "RPBE": 2.11, "rev-vdW-DF2": 2.91, "HSE06": 3.34}, {"member": "I", "note": "Bonds cut: 3 Ge–Ge and 2 Ge–I. It had none of its 2 ligands, and took 2 from other atoms.", "r²SCAN+rVV10": 3.92, "RPBE": 2.28, "rev-vdW-DF2": 3.03, "HSE06": 3.52}], "agreement": {"margin": 0.03, "all methods": {"on_each_member's_sign": {"agree": 4, "disagree": 0}, "on_each_pair's_order": {"agree": 6, "disagree": 0}}, "RPBE against r²SCAN+rVV10": {"on_each_member's_sign": {"agree": 4, "disagree": 0}, "on_each_pair's_order": {"agree": 6, "disagree": 0}, "mean_difference": -1.58, "mean_absolute_difference_as_percent_of_the_mean_size": 43.7, "mean_absolute_difference_in_changes_between_members_as_percent_of_their_mean_size": 42.8}, "rev-vdW-DF2 against r²SCAN+rVV10": {"on_each_member's_sign": {"agree": 4, "disagree": 0}, "on_each_pair's_order": {"agree": 6, "disagree": 0}, "mean_difference": -0.912, "mean_absolute_difference_as_percent_of_the_mean_size": 25.2, "mean_absolute_difference_in_changes_between_members_as_percent_of_their_mean_size": 4.8}, "HSE06 against r²SCAN+rVV10": {"on_each_member's_sign": {"agree": 4, "disagree": 0}, "on_each_pair's_order": {"agree": 6, "disagree": 0}, "mean_difference": -0.41, "mean_absolute_difference_as_percent_of_the_mean_size": 11.3, "mean_absolute_difference_in_changes_between_members_as_percent_of_their_mean_size": 23.6}}}]}